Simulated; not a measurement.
{"material": "amorphous SiO₂/largely crystalline HfO₂ with an oxide layer of 75% Dy and 25% Sm", "family": "dipole layers between amorphous silica and largely crystalline hafnia", "design": {"dopant": "Dy", "codopant": "Sm", "share": 25}, "added_cations_1e14_per_cm2": {"Dy": 5.44, "Sm": 1.81}, "method": "Learned potentials made this structure. NEP89 quenched the two films, and PET-MAD relaxed them, and then, with every mass set to 25 u, melted the middle of the stack at 5000 K, held it at 3200 K for 4.5 ps, cooled it to 1400 K in 9 ps and then to 100 K, and relaxed it. r²SCAN in our DFT code at 500 eV (PAW, Γ point, dipole correction) then relaxed it for up to 12 steps, towards 0.12 eV/Å. Atoms tagged 0 stayed where the potentials put them, and those tagged 2 moved as one body. The undoped stacks' and crystalline oxides' values were calculated beforehand in our DFT code, with the same PAW files. A threshold shift is the vacuum step of a blank, which is the same stack with a layer of HfO₂, less this stack's. The learned potential is poor for open 4f shells, so it melted Y in place of Dy, and only the DFT relaxation tells the two apart. There Dy is trivalent, with its 4f electrons held in the core, so their levels are left out of the gap. The learned potential is poor for open 4f shells, so it melted Y in place of Sm, and only the DFT relaxation tells the two apart. There Sm is trivalent, with its 4f electrons held in the core, so their levels are left out of the gap.", "check_against_measurements": "This method missed its check: for six elements, differences between mean shifts were 0.32 V off, where 0.25 was allowed and predicting no change gives 0.44. That supports a large change's direction, and not its size. The other quantities are unchecked. Measured with Dy alone, in other stacks: about −0.25 V from a 1 nm cap, of which an unknown share reached the interface (Van Elshocht et al., Journal of Vacuum Science and Technology B 27, 209, 2009). No measured shift was compared for Sm.", "limits": "There is no silicon channel, gate metal or fixed charge, and the layer was put at the interface by hand. The potentials have no explicit long-range electrostatics. PET-MAD's energies favour large dipoles more than r²SCAN's do, so it probably exaggerates differences between layers. The slab's free faces can set its gap. The melt's height is fixed by an assumed volume for each oxide, which the added thickness mostly repeats.", "note": "This is one small glass. Its step scatters from glass to glass by 0.6 to 1.2 V, depending on the layer, so only the mean of many is a prediction. A state's shares are as our DFT code divides it among the atoms, and another division would give other shares.", "caution": "Some of these results are doubtful; see the notes after them.", "zero_of_the_shifts": "The blank only adds HfO₂ to HfO₂, which should shift nothing, yet its vacuum step lies 0.26 ± 0.05 V from that of the stack with no layer, for an unknown cause. So the zero of these shifts is unsure by about that much, and those from the blank were mostly more negative than the measured ones.", "threshold_shift_of_all_cells_V": {"mean": -0.396, "standard_error": 0.062, "cells": 128, "mean_from_the_stack_with_no_layer": -0.131}, "r2SCAN": {"vacuum_step_hafnia_less_silica_eV": -0.181, "slab_gap_eV": 4.034, "highest_filled_state_shares": {"O": 0.94, "Si": 0.0, "Hf": 0.01, "Dy": 0.02, "Sm": 0.02}, "lowest_empty_state_shares": {"O": 0.68, "Si": 0.17, "Hf": 0.02, "Dy": 0.11, "Sm": 0.02}, "threshold_shift_V": -0.586, "largest_force_left_eV_per_angstrom": 0.059, "dopants": {"Dy": {"effective_coordination_number": 4.9, "oxygen_bond_angstrom": 2.243, "share_of_its_oxygens_on_Si": 0.4, "share_of_its_oxygens_on_Hf": 0.6}, "Sm": {"effective_coordination_number": 5.41, "oxygen_bond_angstrom": 2.332, "share_of_its_oxygens_on_Si": 0.58, "share_of_its_oxygens_on_Hf": 0.33}}, "Si_O_Si_bridges": 42, "oxygens_on_one_Si": 12, "O_O_bonds": 0}, "structure_from_the_learned_potentials": {"cell_angstrom": [10.5, 10.5, 29.0], "elements": "O Si Si O O Si Si O O Si O O O O O O Si Si O O O O O Si O O O O O Si O O Si Si Si O O O O O Si O Si O O Si O Si O O O O O O Si Si Si O Si O Si O O O O O Si Si Si O O O O O Hf O O O O O Hf O Hf O Hf O O O O Hf O O O O O Hf O Hf Hf O Hf O O Hf Hf O O O O Hf O O Hf O O Hf Hf O Hf Hf O Hf Hf O O O Hf O O O O Hf O Hf O O Hf Hf O O O O O O O O Dy O Dy Dy O Sm O O O O O Dy Dy Dy Sm O O O", "tags": "10001001011011011111001100001111101001110010110010011001110010110010011122221221212122121122222112222121121211221221121211111121211221122211111111111111111111111111", "positions_angstrom": [[1.481, 3.175, 10.616], [0.858, 0.258, 6.391], [0.683, 7.931, 6.043], [0.767, 7.976, 7.673], [8.235, 9.787, 14.617], [5.648, 7.048, 6.298], [1.409, 3.101, 6.456], [4.22, 6.131, 12.564], [6.904, 7.275, 5.245], [3.324, 2.176, 15.15], [0.163, 8.848, 12.001], [8.52, 2.298, 7.919], [10.348, 8.614, 16.61], [5.456, 0.243, 11.263], [2.857, 6.079, 7.763], [1.784, 0.386, 12.043], [0.996, 4.715, 11.071], [5.158, 1.643, 10.46], [8.919, 7.139, 11.236], [1.935, 9.03, 9.984], [10.346, 3.455, 6.198], [1.143, 9.414, 5.509], [2.69, 2.682, 13.764], [9.343, 8.679, 10.961], [4.306, 6.373, 5.642], [8.108, 4.556, 6.697], [7.948, 8.412, 7.33], [8.141, 2.042, 5.445], [7.987, 9.517, 11.361], [7.455, 2.489, 9.115], [7.503, 4.82, 11.529], [1.67, 5.865, 10.15], [4.215, 7.365, 11.59], [8.178, 8.204, 5.709], [6.39, 9.451, 10.93], [1.36, 10.481, 7.914], [1.685, 6.778, 5.515], [3.622, 1.779, 9.877], [6.399, 9.242, 9.333], [4.13, 0.763, 15.078], [8.206, 0.493, 5.999], [6.148, 6.028, 7.446], [7.286, 3.185, 11.796], [6.993, 0.261, 7.094], [9.926, 4.742, 10.763], [1.766, 9.393, 11.568], [1.627, 2.932, 8.043], [8.802, 3.104, 6.522], [9.926, 9.185, 9.534], [5.395, 8.51, 7.027], [6.852, 3.969, 8.948], [8.145, 2.418, 10.582], [3.024, 8.466, 12.19], [9.749, 0.4, 6.513], [2.838, 5.842, 6.169], [2.585, 2.957, 9.41], [8.6, 5.651, 10.661], [4.023, 6.925, 10.026], [6.639, 9.308, 7.762], [1.596, 1.596, 5.823], [10.458, 4.872, 15.391], [2.412, 4.269, 5.883], [5.614, 8.23, 11.683], [6.136, 1.549, 9.156], [9.667, 7.594, 5.52], [8.064, 9.692, 5.004], [3.075, 5.819, 9.323], [0.899, 9.18, 8.764], [7.376, 5.182, 8.014], [8.295, 5.98, 9.085], [10.177, 3.53, 14.528], [3.556, 4.268, 9.396], [4.613, 6.592, 22.184], [4.283, 8.342, 23.995], [3.134, 10.092, 23.569], [7.092, 4.842, 23.949], [3.31, 8.347, 19.932], [9.536, 8.345, 23.993], [7.135, 10.095, 21.99], [0.746, 8.306, 20.245], [0.471, 1.342, 22.463], [0.15, 0.602, 14.473], [5.728, 4.841, 22.471], [8.936, 6.754, 19.439], [3.138, 3.092, 23.567], [1.84, 4.847, 23.945], [0.734, 1.317, 20.405], [7.14, 6.586, 21.988], [5.104, 8.578, 16.201], [7.109, 10.148, 19.824], [4.611, 3.092, 22.176], [4.609, 10.095, 22.185], [9.862, 6.596, 22.18], [1.838, 1.342, 23.935], [9.535, 4.847, 23.996], [2.234, 10.171, 19.727], [5.72, 10.08, 18.338], [8.391, 6.592, 23.573], [5.726, 1.344, 22.474], [9.533, 1.338, 23.991], [8.389, 3.093, 23.578], [7.848, 8.699, 18.196], [1.885, 3.096, 21.983], [9.821, 4.994, 18.661], [2.033, 6.665, 19.746], [7.141, 3.093, 21.991], [7.904, 1.654, 19.086], [9.861, 3.096, 22.187], [0.63, 6.64, 18.188], [1.038, 0.185, 16.345], [9.855, 10.092, 22.174], [7.094, 8.342, 23.941], [1.542, 7.11, 16.258], [1.885, 10.089, 21.982], [1.89, 6.592, 21.983], [6.599, 3.072, 19.786], [6.971, 6.451, 19.778], [4.28, 1.347, 23.995], [4.569, 8.354, 18.254], [3.137, 6.591, 23.571], [2.967, 4.737, 19.286], [1.913, 3.1, 19.885], [9.809, 8.444, 18.63], [10.433, 6.488, 14.847], [0.662, 4.993, 20.349], [9.752, 1.075, 16.865], [0.476, 4.846, 22.468], [3.046, 6.934, 17.771], [1.842, 8.344, 23.94], [8.001, 4.46, 19.23], [0.728, 10.241, 18.381], [8.389, 10.092, 23.571], [7.091, 1.346, 23.95], [9.82, 1.292, 18.853], [6.105, 8.306, 20.278], [4.282, 4.838, 23.99], [0.475, 8.346, 22.465], [5.723, 8.343, 22.471], [9.5, 4.848, 16.706], [5.863, 1.253, 20.431], [0.294, 3.127, 18.64], [9.125, 10.055, 19.763], [5.814, 4.899, 20.423], [3.15, 9.868, 17.814], [6.733, 1.127, 16.264], [1.346, 4.728, 12.614], [4.678, 1.218, 17.432], [5.685, 6.539, 18.212], [7.041, 9.534, 16.388], [0.8, 2.186, 12.993], [3.081, 1.535, 19.389], [3.053, 4.995, 13.991], [1.768, 9.065, 15.2], [4.116, 3.525, 15.688], [1.559, 5.004, 15.88], [5.326, 3.162, 18.279], [5.688, 2.842, 11.435], [4.275, 4.931, 17.552], [3.819, 8.997, 14.561], [10.024, 8.776, 14.334], [8.468, 1.614, 15.033], [2.254, 1.789, 16.352], [7.793, 2.602, 13.175], [3.15, 6.906, 15.05]]}, "structure_after_r2SCAN": {"cell_angstrom": [10.5, 10.5, 29.0], "elements": "O Si Si O O Si Si O O Si O O O O O O Si Si O O O O O Si O O O O O Si O O Si Si Si O O O O O Si O Si O O Si O Si O O O O O O Si Si Si O Si O Si O O O O O Si Si Si O O O O O Hf O O O O O Hf O Hf O Hf O O O O Hf O O O O O Hf O Hf Hf O Hf O O Hf Hf O O O O Hf O O Hf O O Hf Hf O Hf Hf O Hf Hf O O O Hf O O O O Hf O Hf O O Hf Hf O O O O O O O O Dy O Dy Dy O Sm O O O O O Dy Dy Dy Sm O O O", "tags": "10001001011011011111001100001111101001110010110010011001110010110010011122221221212122121122222112222121121211221221121211111121211221122211111111111111111111111111", "positions_angstrom": [[1.458, 3.189, 10.589], [0.858, 0.258, 6.391], [0.683, 7.931, 6.043], [0.767, 7.976, 7.673], [8.252, 9.86, 14.62], [5.648, 7.048, 6.298], [1.409, 3.101, 6.456], [4.29, 6.196, 12.543], [6.904, 7.275, 5.245], [3.377, 2.161, 15.145], [0.177, 8.863, 11.985], [8.52, 2.298, 7.919], [10.398, 8.691, 16.595], [5.478, 0.296, 11.258], [2.857, 6.079, 7.763], [1.773, 0.411, 11.976], [0.983, 4.722, 11.066], [5.15, 1.68, 10.441], [8.905, 7.185, 11.202], [1.942, 9.012, 9.968], [10.346, 3.455, 6.198], [1.143, 9.414, 5.509], [2.732, 2.633, 13.751], [9.352, 8.717, 10.955], [4.306, 6.373, 5.642], [8.108, 4.556, 6.697], [7.948, 8.412, 7.33], [8.141, 2.042, 5.445], [8.004, 9.572, 11.348], [7.457, 2.495, 9.121], [7.465, 4.893, 11.48], [1.659, 5.869, 10.135], [4.235, 7.415, 11.563], [8.178, 8.204, 5.709], [6.408, 9.504, 10.924], [1.36, 10.481, 7.914], [1.685, 6.778, 5.515], [3.615, 1.79, 9.859], [6.411, 9.271, 9.329], [4.166, 0.745, 15.072], [8.206, 0.493, 5.999], [6.148, 6.028, 7.446], [7.24, 3.268, 11.774], [6.993, 0.261, 7.094], [9.912, 4.774, 10.77], [1.772, 9.406, 11.544], [1.627, 2.932, 8.043], [8.802, 3.104, 6.522], [9.927, 9.224, 9.524], [5.395, 8.51, 7.027], [6.852, 3.969, 8.948], [8.118, 2.452, 10.597], [3.029, 8.487, 12.164], [9.749, 0.4, 6.513], [2.838, 5.842, 6.169], [2.578, 2.971, 9.41], [8.597, 5.693, 10.642], [4.022, 6.951, 10.005], [6.639, 9.308, 7.762], [1.596, 1.596, 5.823], [10.47, 4.941, 15.388], [2.412, 4.269, 5.883], [5.626, 8.287, 11.658], [6.132, 1.567, 9.139], [9.667, 7.594, 5.52], [8.064, 9.692, 5.004], [3.071, 5.832, 9.328], [0.899, 9.18, 8.764], [7.376, 5.182, 8.014], [8.31, 5.99, 9.056], [10.218, 3.598, 14.515], [3.553, 4.28, 9.405], [4.638, 6.667, 22.173], [4.308, 8.416, 23.984], [3.159, 10.167, 23.558], [7.116, 4.917, 23.938], [3.321, 8.419, 19.942], [9.561, 8.42, 23.982], [7.159, 10.17, 21.979], [0.759, 8.38, 20.235], [0.495, 1.417, 22.452], [0.22, 0.616, 14.475], [5.752, 4.916, 22.46], [8.935, 6.842, 19.41], [3.162, 3.166, 23.556], [1.864, 4.922, 23.934], [0.749, 1.39, 20.396], [7.165, 6.661, 21.977], [5.107, 8.614, 16.207], [7.124, 10.233, 19.814], [4.635, 3.167, 22.165], [4.634, 10.17, 22.174], [9.886, 6.67, 22.169], [1.863, 1.417, 23.924], [9.56, 4.922, 23.985], [2.235, 10.23, 19.747], [5.703, 10.13, 18.336], [8.415, 6.667, 23.562], [5.75, 1.419, 22.463], [9.558, 1.413, 23.98], [8.414, 3.168, 23.567], [7.882, 8.824, 18.153], [1.91, 3.171, 21.972], [9.827, 5.07, 18.654], [2.039, 6.734, 19.746], [7.165, 3.168, 21.98], [7.93, 1.733, 19.085], [9.886, 3.171, 22.176], [0.635, 6.715, 18.177], [1.112, 0.191, 16.387], [9.88, 10.167, 22.163], [7.119, 8.417, 23.93], [1.568, 7.16, 16.266], [1.91, 10.164, 21.971], [1.914, 6.667, 21.972], [6.617, 3.147, 19.783], [6.982, 6.513, 19.784], [4.304, 1.422, 23.984], [4.576, 8.411, 18.263], [3.162, 6.666, 23.56], [2.976, 4.802, 19.271], [1.92, 3.172, 19.878], [9.818, 8.525, 18.62], [10.452, 6.549, 14.837], [0.674, 5.073, 20.333], [9.837, 1.138, 16.87], [0.501, 4.921, 22.457], [3.05, 6.999, 17.784], [1.867, 8.419, 23.929], [8.013, 4.545, 19.229], [0.732, 10.294, 18.401], [8.413, 10.166, 23.56], [7.116, 1.421, 23.939], [9.84, 1.361, 18.848], [6.131, 8.377, 20.26], [4.306, 4.913, 23.979], [0.499, 8.421, 22.454], [5.748, 8.418, 22.46], [9.494, 4.913, 16.692], [5.874, 1.329, 20.409], [0.296, 3.205, 18.642], [9.134, 10.122, 19.771], [5.82, 4.968, 20.412], [3.121, 9.924, 17.796], [6.71, 1.206, 16.317], [1.367, 4.724, 12.595], [4.658, 1.293, 17.479], [5.691, 6.606, 18.211], [7.012, 9.608, 16.373], [0.833, 2.188, 13.025], [3.08, 1.602, 19.375], [3.127, 4.999, 14.0], [1.81, 9.094, 15.184], [4.156, 3.516, 15.681], [1.561, 5.062, 15.908], [5.337, 3.24, 18.282], [5.651, 2.907, 11.388], [4.3, 4.997, 17.557], [3.853, 9.004, 14.558], [10.054, 8.857, 14.352], [8.468, 1.733, 15.064], [2.312, 1.812, 16.356], [7.703, 2.752, 13.181], [3.196, 6.943, 15.089]]}, "notes_on_the_results": {"known_limit": "Where our DFT code holds a lanthanide's 4f shell in the core, it uses pslibrary's PAW files with an added f projector. That projector was set by agreement with VASP, so a repeat in VASP isn't wholly independent. "}, "run_times": ["melt and quench of 2 cells with the learned potential PET-MAD, 64 runs (164 atoms): 2,102 to 5,793 s each on 4 vCPUs (AMD EPYC, Intel Xeon).", "r²SCAN relaxation in our DFT code, 128 runs (164 atoms): 162 to 1,256 s each on 16 vCPUs (AMD EPYC, Intel Xeon).", "HSE06 single point in our DFT code, 4 runs (164 atoms): 432 to 1,277 s each on 16 vCPUs (AMD EPYC, Intel Xeon)."]}